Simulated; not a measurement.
{"formula": "La2YSb3", "space_group": "P-3m1", "property": "plasma frequency and Fermi velocity", "method": {"name": "r²SCAN+rVV10", "program": "The DFT code and BoltzTraP2 26.3.1", "known_error": "In our tests on 28 metals, its plasma frequencies missed the measured ones by 13% in the median and were mostly too high, most of all in the magnets Fe and FeSn, at 1.7 and 2.6 times the measured."}, "notes": ["BoltzTraP2 interpolated the bands from 303 irreducible k-points. The sums over the Fermi surface are at 300 K, without spin–orbit coupling. The plasma frequency is Drude's, unscreened. All electrons are taken to have one mean free path λ, which isn't calculated. Correlations that make electrons heavier are left out."], "caution": "Some of these results are doubtful; see the notes after them.", "values": {"plasma_frequency_eV": 1.4, "rms_fermi_velocity_1e5_m_per_s": 5.12, "resistivity_times_mean_free_path_1e-16_ohm_m2": 131, "lowest_plasma_frequency_eV": 1.38, "highest_plasma_frequency_eV": 1.41, "resistivity_times_mean_free_path_along_best_axis_1e-16_ohm_m2": 130, "resistivity_times_mean_free_path_along_worst_axis_1e-16_ohm_m2": 133}, "structure": {"cell": {"a": 4.539, "c": 11.104}, "sites": [["La", "2d", "1/3", "2/3", 0.3271], ["Y", "1a", 0, 0, 0], ["Sb", "1b", 0, 0, 0.5], ["Sb", "2d", "1/3", "2/3", 0.845]], "relaxed_in": "r²SCAN+rVV10", "starting_structure": "a calculated one from the Open Quantum Materials Database"}, "ground_state": {"method": "r²SCAN+rVV10", "program": "dft", "energy_above_hull_meV_per_atom": 6, "magnetic_order": "none"}, "notes_on_the_results": {"notes": ["The plasma frequency is 1.41 eV in the ab plane and 1.38 along c, with a root mean square of 1.40. On their own k-mesh, these sums have 0.095 states per eV and atom at the Fermi level.", "The resistivity times λ is 130 × 10⁻¹⁶ Ω m² in the ab plane and 133 along c, with a harmonic mean of 131.", "In this method it has few carriers, whose number rests on a slight overlap of the bands, so these figures are only rough."]}, "run_times": {"this_property": ["r²SCAN+rVV10 single point with band energies (6 atoms, 243 k-points, bands at 54 k-points): 12 s on 4 vCPUs (AMD EPYC).", "r²SCAN+rVV10 single point with band energies, 4 runs (6 atoms, 243 k-points): from 8 s (bands at 119 k-points) to 10 s (bands at 320 k-points) on 16 vCPUs (AMD EPYC), summing to 35 s.", "BoltzTraP2, band interpolation and Boltzmann transport, 3 runs (6 atoms, 4 bands): from 5 s (54 irreducible k-points) to 5 s (303 irreducible k-points) on 4 vCPUs (AMD EPYC), summing to 15 s.", "Together these used 11 vCPU-minutes."]}}